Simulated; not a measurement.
{"formula": "ZnBr2", "space_group": "I4_1/acd", "property": "relaxed structure and ground state", "method": {"name": "r²SCAN", "program": "ABINIT 10.8.3", "in_general": "The crystal is relaxed with density functional theory in ABINIT, a plane-wave PAW code, using r²SCAN, a meta-GGA functional, with spin. DFT starts from a learned potential's guess (PET-MAD or PET-OMat) where that lies near the starting structure, and from the starting structure too where the guess goes far. A few collinear magnetic orders are tried wherever a moment survives, and the relaxation keeps the starting symmetry unless such an order lowers it. All this is at 0 K, for perfectly ordered crystals, without zero-point energy, spin–orbit coupling, a Hubbard U or long-range dispersion forces. ABINIT's PAW files are the JTH set, which was made with PBE."}, "values": {"volume_Å3_per_atom": 31.12, "density_g_per_cm3": 4.01, "formation_energy_eV_per_atom": -1.045, "band_gap_eV": 3.95, "least_direct_gap_eV": 3.95, "magnetic_order": "none"}, "structure": {"origin_choice": 2, "cell": {"a": 11.771, "c": 21.562}, "sites": [["Zn", "32g", 0.1049, 0.1248, 0.3121], ["Br", "16d", 0, 0.25, 0.0059], ["Br", "16e", 0.2229, 0, 0.25], ["Br", "32g", 0.0193, 0.0103, 0.8755]], "relaxed_in": "r²SCAN", "starting_structure": "a measured one from the Crystallography Open Database", "before_relaxation": {"space_group": "I4_1/acd", "origin_choice": 2, "cell": {"a": 11.389, "c": 21.773}, "sites": [["Zn", "32g", 0.1112, 0.1243, 0.3123], ["Br", "16d", 0, 0.25, 0.0043], ["Br", "16e", 0.2366, 0, 0.25], ["Br", "32g", 0.0135, 0.0028, 0.8754]]}}, "measured": ["Measured at an unlisted temperature: a = 11.389 Å and c = 21.773 Å (Zeitschrift für Kristallographie 166, 189, 1984; COD 8104393). The relaxed volume is 5.8% larger. In the measured cell, the relaxed fractional coordinates put every atom within 0.16 Å of its measured place."], "notes_on_the_results": {"notes": ["Relaxed ZnBr₂: space group I4_1/acd, 48 atoms in the primitive cell, 31.12 Å³ per atom, 4.01 g/cm³", "Neighbours: Zn has 4 Br (1 at 2.41, 2 at 2.42 and 1 at 2.43 Å) [ZnBr₄ tetrahedron, angles 104 to 112°]. Br1 has 2 Zn at 2.42 Å (105° apart). Br2 has 2 Zn at 2.43 Å (110° apart). Br3 has 2 Zn at 2.41 and 2.42 Å (105° apart). The shortest Zn–Zn distance is 3.84 Å.", "DFT ends in this structure both from the starting structure and from a learned potential's guess.", "Formation energy: −1.045 eV per atom, from hcp Zn (space group P6_3/mmc) and solid Br₂ (space group Cmce).", "Magnetism: no moments survive from a start with parallel spins.", "Band gap (r²SCAN): 3.95 eV, direct, at Γ."]}, "run_times": {"this_calculation": ["The learned potential PET-MAD, first guess at the structure, which DFT may not use (48 atoms): 23 s on 4 vCPUs (AMD EPYC).", "ABINIT, r²SCAN single point, 3 runs (48 atoms): from 38 min (16 k-points) to 45 min (9 k-points, spin-polarised, light settings) on 16 vCPUs, summing to 2.1 h.", "The learned potential PET-OMat, finite-difference Hessian to precondition DFT's relaxation, 2 runs (48 atoms): 11 to 13 s each on 4 vCPUs (AMD EPYC).", "ABINIT, r²SCAN relaxation, 2 runs (48 atoms): 99 min (4 k-points, 5 steps) and 1.7 h (9 k-points, 4 steps) on 16 vCPUs.", "ABINIT, r²SCAN single point with band energies, unfinished (48 atoms, 2×2×2 k-mesh): 62 min on 16 vCPUs (AMD EPYC).", "ABINIT, r²SCAN single point with band energies (48 atoms, 16 k-points, bands at 23 k-points): 69 min on 16 vCPUs (Intel Xeon).", "Together these used 122 vCPU-hours."]}}